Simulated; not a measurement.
{"series": "on α-cristobalite SiO₂(101) with 4.9 single silanols per nm²: first ZrL₄ binds at O–H and loses L as HL; and in this step NH₃ replaces the grafted group's L with NH₂, releasing HL", "what_changes": "the ligand L", "about": "These values are gathered from the members' own records, and the series may have further members that aren't given here. A pair of members is compared in the methods that have both. The methods disagree on it if two put it in opposite orders, each by more than any stated margin, and it's otherwise too close to tell if one is within that margin. Signs are counted likewise. A percentage is null where the mean size is within the margin. Agreement between methods doesn't show that they're right.", "quantities": [{"quantity": "the barrier from the lowest earlier minimum on the surface to the saddle, in eV", "methods_and_checks": ["Plane-wave PAW DFT on slabs in VASP 6.6.1, with no zero-point terms. A learned potential proposed the structures, r²SCAN+rVV10 converged them, and any other method is a single point on those. This sort of step missed our check against measurements. Against 4 measured apparent activation energies, of silanes with silica's OH and of water with Al–CH₃, with zero-point terms added, r²SCAN+rVV10 was off by 0.27 eV on average (31% of their mean size), and too low in 2. On the same structures the error was 0.26 eV (30%) in HSE06-D3(BJ), 0.28 eV (33%) in rev-vdW-DF2, 0.48 eV (56%) in RPBE. Of 5 differences over 0.3 eV between those cases, r²SCAN+rVV10 had the right sign in 3, and was off by 0.45 eV (55%) on average. One reference was measured in supercritical CO₂, and one is our slope through two measured rates. No barrier of a metal precursor, or on a nitride, was checked. As a rough test of energies, one molecule's ligand exchanges in r²SCAN+rVV10 released this share of a whole cycle's measured heat, which includes the film's condensation: 72% for Al₂O₃. These checks, and any counts of repeated searches, are from calculations in our DFT code, another code. On our DFT code's structures for 81 cases, VASP's barriers and energies differed from that code's by a mean 0.016 eV in r²SCAN+rVV10 (1.4% of their mean size), by 0.009 eV or less in HSE06-D3(BJ) and RPBE (under 1%), and by 0.031 eV in rev-vdW-DF2 (3%). In the 38 quickest of 64 cases that were repeated whole, r²SCAN+rVV10's values differed by a median 0.013 eV (1%). But three of those searches ended with another path or site, and had values up to fourfold, or 1.5 eV, apart. RPBE has no dispersion term, so can put a state that dispersion binds, as it does a large adsorbed molecule, far too high. The methods' agreement is therefore also counted without it."], "members": [{"member": "Br", "r²SCAN+rVV10": 1.89, "HSE06-D3(BJ)": 1.89, "rev-vdW-DF2": 1.77, "RPBE": 1.86}, {"member": "I", "r²SCAN+rVV10": 1.84, "HSE06-D3(BJ)": 1.88, "rev-vdW-DF2": 1.73, "RPBE": 1.79}], "agreement": {"margin": 0.03, "all methods but RPBE": {"on_each_member's_sign": {"agree": 2, "disagree": 0}, "on_each_pair's_order": {"agree": 0, "disagree": 0, "too_close_to_tell": 1}}, "all methods": {"on_each_member's_sign": {"agree": 2, "disagree": 0}, "on_each_pair's_order": {"agree": 0, "disagree": 0, "too_close_to_tell": 1}}, "HSE06-D3(BJ) against r²SCAN+rVV10": {"on_each_member's_sign": {"agree": 2, "disagree": 0}, "on_each_pair's_order": {"agree": 0, "disagree": 0, "too_close_to_tell": 1}, "mean_difference": 0.02, "mean_absolute_difference_as_percent_of_the_mean_size": 1.1, "mean_absolute_difference_in_changes_between_members_as_percent_of_their_mean_size": 80.0}, "rev-vdW-DF2 against r²SCAN+rVV10": {"on_each_member's_sign": {"agree": 2, "disagree": 0}, "on_each_pair's_order": {"agree": 1, "disagree": 0}, "mean_difference": -0.115, "mean_absolute_difference_as_percent_of_the_mean_size": 6.2, "mean_absolute_difference_in_changes_between_members_as_percent_of_their_mean_size": 20.0}, "RPBE against r²SCAN+rVV10": {"on_each_member's_sign": {"agree": 2, "disagree": 0}, "on_each_pair's_order": {"agree": 1, "disagree": 0}, "mean_difference": -0.04, "mean_absolute_difference_as_percent_of_the_mean_size": 2.1, "mean_absolute_difference_in_changes_between_members_as_percent_of_their_mean_size": 40.0}}}, {"quantity": "the largest rise on the whole way from the reactants to the products, any desorption included, in eV", "methods_and_checks": ["Plane-wave PAW DFT on slabs in VASP 6.6.1, with no zero-point terms. A learned potential proposed the structures, r²SCAN+rVV10 converged them, and any other method is a single point on those. This sort of step missed our check against measurements. Against 4 measured apparent activation energies, of silanes with silica's OH and of water with Al–CH₃, with zero-point terms added, r²SCAN+rVV10 was off by 0.27 eV on average (31% of their mean size), and too low in 2. On the same structures the error was 0.26 eV (30%) in HSE06-D3(BJ), 0.28 eV (33%) in rev-vdW-DF2, 0.48 eV (56%) in RPBE. Of 5 differences over 0.3 eV between those cases, r²SCAN+rVV10 had the right sign in 3, and was off by 0.45 eV (55%) on average. One reference was measured in supercritical CO₂, and one is our slope through two measured rates. No barrier of a metal precursor, or on a nitride, was checked. As a rough test of energies, one molecule's ligand exchanges in r²SCAN+rVV10 released this share of a whole cycle's measured heat, which includes the film's condensation: 72% for Al₂O₃. These checks, and any counts of repeated searches, are from calculations in our DFT code, another code. On our DFT code's structures for 81 cases, VASP's barriers and energies differed from that code's by a mean 0.016 eV in r²SCAN+rVV10 (1.4% of their mean size), by 0.009 eV or less in HSE06-D3(BJ) and RPBE (under 1%), and by 0.031 eV in rev-vdW-DF2 (3%). In the 38 quickest of 64 cases that were repeated whole, r²SCAN+rVV10's values differed by a median 0.013 eV (1%). But three of those searches ended with another path or site, and had values up to fourfold, or 1.5 eV, apart. RPBE has no dispersion term, so can put a state that dispersion binds, as it does a large adsorbed molecule, far too high. The methods' agreement is therefore also counted without it."], "members": [{"member": "Br", "r²SCAN+rVV10": 2.19, "HSE06-D3(BJ)": 2.19, "rev-vdW-DF2": 2.06, "RPBE": 1.86}, {"member": "I", "r²SCAN+rVV10": 2.12, "HSE06-D3(BJ)": 2.16, "rev-vdW-DF2": 2.0, "RPBE": 1.79}], "agreement": {"margin": 0.03, "all methods but RPBE": {"on_each_member's_sign": {"agree": 2, "disagree": 0}, "on_each_pair's_order": {"agree": 0, "disagree": 0, "too_close_to_tell": 1}}, "all methods": {"on_each_member's_sign": {"agree": 2, "disagree": 0}, "on_each_pair's_order": {"agree": 0, "disagree": 0, "too_close_to_tell": 1}}, "HSE06-D3(BJ) against r²SCAN+rVV10": {"on_each_member's_sign": {"agree": 2, "disagree": 0}, "on_each_pair's_order": {"agree": 0, "disagree": 0, "too_close_to_tell": 1}, "mean_difference": 0.02, "mean_absolute_difference_as_percent_of_the_mean_size": 0.9, "mean_absolute_difference_in_changes_between_members_as_percent_of_their_mean_size": 57.1}, "rev-vdW-DF2 against r²SCAN+rVV10": {"on_each_member's_sign": {"agree": 2, "disagree": 0}, "on_each_pair's_order": {"agree": 1, "disagree": 0}, "mean_difference": -0.125, "mean_absolute_difference_as_percent_of_the_mean_size": 5.8, "mean_absolute_difference_in_changes_between_members_as_percent_of_their_mean_size": 14.3}, "RPBE against r²SCAN+rVV10": {"on_each_member's_sign": {"agree": 2, "disagree": 0}, "on_each_pair's_order": {"agree": 1, "disagree": 0}, "mean_difference": -0.33, "mean_absolute_difference_as_percent_of_the_mean_size": 15.3, "mean_absolute_difference_in_changes_between_members_as_percent_of_their_mean_size": 0.0}}}, {"quantity": "the saddle's energy from the gas, in eV", "methods_and_checks": ["Plane-wave PAW DFT on slabs in VASP 6.6.1, with no zero-point terms. A learned potential proposed the structures, r²SCAN+rVV10 converged them, and any other method is a single point on those. This sort of step missed our check against measurements. Against 4 measured apparent activation energies, of silanes with silica's OH and of water with Al–CH₃, with zero-point terms added, r²SCAN+rVV10 was off by 0.27 eV on average (31% of their mean size), and too low in 2. On the same structures the error was 0.26 eV (30%) in HSE06-D3(BJ), 0.28 eV (33%) in rev-vdW-DF2, 0.48 eV (56%) in RPBE. Of 5 differences over 0.3 eV between those cases, r²SCAN+rVV10 had the right sign in 3, and was off by 0.45 eV (55%) on average. One reference was measured in supercritical CO₂, and one is our slope through two measured rates. No barrier of a metal precursor, or on a nitride, was checked. As a rough test of energies, one molecule's ligand exchanges in r²SCAN+rVV10 released this share of a whole cycle's measured heat, which includes the film's condensation: 72% for Al₂O₃. These checks, and any counts of repeated searches, are from calculations in our DFT code, another code. On our DFT code's structures for 81 cases, VASP's barriers and energies differed from that code's by a mean 0.016 eV in r²SCAN+rVV10 (1.4% of their mean size), by 0.009 eV or less in HSE06-D3(BJ) and RPBE (under 1%), and by 0.031 eV in rev-vdW-DF2 (3%). In the 38 quickest of 64 cases that were repeated whole, r²SCAN+rVV10's values differed by a median 0.013 eV (1%). But three of those searches ended with another path or site, and had values up to fourfold, or 1.5 eV, apart. RPBE has no dispersion term, so can put a state that dispersion binds, as it does a large adsorbed molecule, far too high. The methods' agreement is therefore also counted without it."], "members": [{"member": "Br", "r²SCAN+rVV10": 0.68, "HSE06-D3(BJ)": 0.74, "rev-vdW-DF2": 0.65, "RPBE": 1.15}, {"member": "I", "r²SCAN+rVV10": 0.65, "HSE06-D3(BJ)": 0.74, "rev-vdW-DF2": 0.62, "RPBE": 1.1}], "agreement": {"margin": 0.03, "all methods but RPBE": {"on_each_member's_sign": {"agree": 2, "disagree": 0}, "on_each_pair's_order": {"agree": 0, "disagree": 0, "too_close_to_tell": 1}}, "all methods": {"on_each_member's_sign": {"agree": 2, "disagree": 0}, "on_each_pair's_order": {"agree": 0, "disagree": 0, "too_close_to_tell": 1}}, "HSE06-D3(BJ) against r²SCAN+rVV10": {"on_each_member's_sign": {"agree": 2, "disagree": 0}, "on_each_pair's_order": {"agree": 0, "disagree": 0, "too_close_to_tell": 1}, "mean_difference": 0.075, "mean_absolute_difference_as_percent_of_the_mean_size": 11.3, "mean_absolute_difference_in_changes_between_members_as_percent_of_their_mean_size": 100.0}, "rev-vdW-DF2 against r²SCAN+rVV10": {"on_each_member's_sign": {"agree": 2, "disagree": 0}, "on_each_pair's_order": {"agree": 0, "disagree": 0, "too_close_to_tell": 1}, "mean_difference": -0.03, "mean_absolute_difference_as_percent_of_the_mean_size": 4.5, "mean_absolute_difference_in_changes_between_members_as_percent_of_their_mean_size": 0.0}, "RPBE against r²SCAN+rVV10": {"on_each_member's_sign": {"agree": 2, "disagree": 0}, "on_each_pair's_order": {"agree": 0, "disagree": 0, "too_close_to_tell": 1}, "mean_difference": 0.46, "mean_absolute_difference_as_percent_of_the_mean_size": 69.2, "mean_absolute_difference_in_changes_between_members_as_percent_of_their_mean_size": 66.7}}}, {"quantity": "the adsorption energy, in eV", "methods_and_checks": ["Plane-wave PAW DFT on slabs in VASP 6.6.1, with no zero-point terms. A learned potential proposed the structures, r²SCAN+rVV10 converged them, and any other method is a single point on those. This sort of step missed our check against measurements. Against 4 measured apparent activation energies, of silanes with silica's OH and of water with Al–CH₃, with zero-point terms added, r²SCAN+rVV10 was off by 0.27 eV on average (31% of their mean size), and too low in 2. On the same structures the error was 0.26 eV (30%) in HSE06-D3(BJ), 0.28 eV (33%) in rev-vdW-DF2, 0.48 eV (56%) in RPBE. Of 5 differences over 0.3 eV between those cases, r²SCAN+rVV10 had the right sign in 3, and was off by 0.45 eV (55%) on average. One reference was measured in supercritical CO₂, and one is our slope through two measured rates. No barrier of a metal precursor, or on a nitride, was checked. As a rough test of energies, one molecule's ligand exchanges in r²SCAN+rVV10 released this share of a whole cycle's measured heat, which includes the film's condensation: 72% for Al₂O₃. These checks, and any counts of repeated searches, are from calculations in our DFT code, another code. On our DFT code's structures for 81 cases, VASP's barriers and energies differed from that code's by a mean 0.016 eV in r²SCAN+rVV10 (1.4% of their mean size), by 0.009 eV or less in HSE06-D3(BJ) and RPBE (under 1%), and by 0.031 eV in rev-vdW-DF2 (3%). In the 38 quickest of 64 cases that were repeated whole, r²SCAN+rVV10's values differed by a median 0.013 eV (1%). But three of those searches ended with another path or site, and had values up to fourfold, or 1.5 eV, apart. RPBE has no dispersion term, so can put a state that dispersion binds, as it does a large adsorbed molecule, far too high. The methods' agreement is therefore also counted without it."], "members": [{"member": "Br", "r²SCAN+rVV10": -1.21, "HSE06-D3(BJ)": -1.16, "rev-vdW-DF2": -1.13, "RPBE": -0.72}, {"member": "I", "r²SCAN+rVV10": -1.18, "HSE06-D3(BJ)": -1.14, "rev-vdW-DF2": -1.1, "RPBE": -0.69}], "agreement": {"margin": 0.03, "all methods but RPBE": {"on_each_member's_sign": {"agree": 2, "disagree": 0}, "on_each_pair's_order": {"agree": 0, "disagree": 0, "too_close_to_tell": 1}}, "all methods": {"on_each_member's_sign": {"agree": 2, "disagree": 0}, "on_each_pair's_order": {"agree": 0, "disagree": 0, "too_close_to_tell": 1}}, "HSE06-D3(BJ) against r²SCAN+rVV10": {"on_each_member's_sign": {"agree": 2, "disagree": 0}, "on_each_pair's_order": {"agree": 0, "disagree": 0, "too_close_to_tell": 1}, "mean_difference": 0.045, "mean_absolute_difference_as_percent_of_the_mean_size": 3.8, "mean_absolute_difference_in_changes_between_members_as_percent_of_their_mean_size": 33.3}, "rev-vdW-DF2 against r²SCAN+rVV10": {"on_each_member's_sign": {"agree": 2, "disagree": 0}, "on_each_pair's_order": {"agree": 0, "disagree": 0, "too_close_to_tell": 1}, "mean_difference": 0.08, "mean_absolute_difference_as_percent_of_the_mean_size": 6.7, "mean_absolute_difference_in_changes_between_members_as_percent_of_their_mean_size": 0.0}, "RPBE against r²SCAN+rVV10": {"on_each_member's_sign": {"agree": 2, "disagree": 0}, "on_each_pair's_order": {"agree": 0, "disagree": 0, "too_close_to_tell": 1}, "mean_difference": 0.49, "mean_absolute_difference_as_percent_of_the_mean_size": 41.0, "mean_absolute_difference_in_changes_between_members_as_percent_of_their_mean_size": 0.0}}}, {"quantity": "the reaction energy, in eV", "methods_and_checks": ["Plane-wave PAW DFT on slabs in VASP 6.6.1, with no zero-point terms. A learned potential proposed the structures, r²SCAN+rVV10 converged them, and any other method is a single point on those. This sort of step missed our check against measurements. Against 4 measured apparent activation energies, of silanes with silica's OH and of water with Al–CH₃, with zero-point terms added, r²SCAN+rVV10 was off by 0.27 eV on average (31% of their mean size), and too low in 2. On the same structures the error was 0.26 eV (30%) in HSE06-D3(BJ), 0.28 eV (33%) in rev-vdW-DF2, 0.48 eV (56%) in RPBE. Of 5 differences over 0.3 eV between those cases, r²SCAN+rVV10 had the right sign in 3, and was off by 0.45 eV (55%) on average. One reference was measured in supercritical CO₂, and one is our slope through two measured rates. No barrier of a metal precursor, or on a nitride, was checked. As a rough test of energies, one molecule's ligand exchanges in r²SCAN+rVV10 released this share of a whole cycle's measured heat, which includes the film's condensation: 72% for Al₂O₃. These checks, and any counts of repeated searches, are from calculations in our DFT code, another code. On our DFT code's structures for 81 cases, VASP's barriers and energies differed from that code's by a mean 0.016 eV in r²SCAN+rVV10 (1.4% of their mean size), by 0.009 eV or less in HSE06-D3(BJ) and RPBE (under 1%), and by 0.031 eV in rev-vdW-DF2 (3%). In the 38 quickest of 64 cases that were repeated whole, r²SCAN+rVV10's values differed by a median 0.013 eV (1%). But three of those searches ended with another path or site, and had values up to fourfold, or 1.5 eV, apart. RPBE has no dispersion term, so can put a state that dispersion binds, as it does a large adsorbed molecule, far too high. The methods' agreement is therefore also counted without it."], "members": [{"member": "Br", "r²SCAN+rVV10": 0.87, "HSE06-D3(BJ)": 0.91, "rev-vdW-DF2": 0.83, "RPBE": 0.73}, {"member": "I", "r²SCAN+rVV10": 0.73, "HSE06-D3(BJ)": 0.85, "rev-vdW-DF2": 0.71, "RPBE": 0.57}], "agreement": {"margin": 0.03, "all methods but RPBE": {"on_each_member's_sign": {"agree": 2, "disagree": 0}, "on_each_pair's_order": {"agree": 1, "disagree": 0}}, "all methods": {"on_each_member's_sign": {"agree": 2, "disagree": 0}, "on_each_pair's_order": {"agree": 1, "disagree": 0}}, "HSE06-D3(BJ) against r²SCAN+rVV10": {"on_each_member's_sign": {"agree": 2, "disagree": 0}, "on_each_pair's_order": {"agree": 1, "disagree": 0}, "mean_difference": 0.08, "mean_absolute_difference_as_percent_of_the_mean_size": 10.0, "mean_absolute_difference_in_changes_between_members_as_percent_of_their_mean_size": 57.1}, "rev-vdW-DF2 against r²SCAN+rVV10": {"on_each_member's_sign": {"agree": 2, "disagree": 0}, "on_each_pair's_order": {"agree": 1, "disagree": 0}, "mean_difference": -0.03, "mean_absolute_difference_as_percent_of_the_mean_size": 3.8, "mean_absolute_difference_in_changes_between_members_as_percent_of_their_mean_size": 14.3}, "RPBE against r²SCAN+rVV10": {"on_each_member's_sign": {"agree": 2, "disagree": 0}, "on_each_pair's_order": {"agree": 1, "disagree": 0}, "mean_difference": -0.15, "mean_absolute_difference_as_percent_of_the_mean_size": 18.8, "mean_absolute_difference_in_changes_between_members_as_percent_of_their_mean_size": 14.3}}}]}